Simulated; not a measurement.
{"formula": "CaScSi3O8(OH)", "space_group": "P-1", "property": "Bader charges", "method": {"name": "r²SCAN, with Bader's analysis of the density", "program": "our DFT code", "known_error": "In our tests on over 100 crystals, our DFT code's and VASP's mean charges of an element differed by 0.01 e in the median, and by about 0.3 e at most, in perchlorates, where our DFT code's match a calculation with all the electrons."}, "notes": ["Sites are numbered by element in the order of the structure's list, and are given only where an element's atoms differ by 0.05 e or more.", "A Bader charge is not an oxidation state: in a salt it's usually smaller, and in an alloy it also counts how the atoms share the space.", "Our own script averages the atoms' charges, and gives any maximum of the density on a bond between two like atoms of a non-metal or metalloid to those atoms.", "The remaining notes are on the crystal's structure and ground state.", "The gap in r²SCAN is typically 20 to 30% too narrow, by our tests."], "values": {"mean_charges_e": {"Ca": 1.66, "Sc": 2.17, "H": 0.66, "Si": 3.33, "O": -1.61}, "charges_of_unlike_sites_e": {"O1": -1.57, "O2": -1.57, "O3": -1.61, "O4": -1.6, "O5": -1.69, "O6": -1.69, "O7": -1.69, "O8": -1.55, "O9": -1.52}, "mean_basin_volumes_Å3": {"Ca": 12.3, "Sc": 8.4, "H": 1.3, "Si": 2.7, "O": 15.9}}, "structure": {"cell": {"a": 6.775, "b": 7.081, "c": 7.476, "alpha": 104.43, "beta": 93.29, "gamma": 92.39}, "sites": [["Ca", "2i", 0.1598, 0.0867, 0.3315], ["Sc", "2i", 0.146, 0.5953, 0.359], ["H", "2i", 0.4707, 0.8372, 0.3057], ["Si", "2i", 0.1318, 0.2601, 0.9566], ["Si", "2i", 0.3232, 0.9119, 0.7442], ["Si", "2i", 0.358, 0.4781, 0.7227], ["O", "2i", 0.0629, 0.7604, 0.1828], ["O", "2i", 0.1008, 0.3274, 0.1742], ["O", "2i", 0.1654, 0.8745, 0.5656], ["O", "2i", 0.1712, 0.4214, 0.5641], ["O", "2i", 0.2171, 0.0391, 0.9227], ["O", "2i", 0.2969, 0.4048, 0.9023], ["O", "2i", 0.3991, 0.7138, 0.7861], ["O", "2i", 0.4461, 0.628, 0.3513], ["O", "2i", 0.4733, 0.9734, 0.2886]], "relaxed_in": "r²SCAN", "starting_structure": "a calculated one from the Materials Project"}, "ground_state": {"method": "r²SCAN", "program": "our DFT code", "energy_above_hull_meV_per_atom": 0, "magnetic_order": "none"}, "run_times": {"this_property": ["Our DFT code, r²SCAN single point with Bader charges (30 atoms, 120 k-points): 20 s on 16 vCPUs (AMD EPYC)."]}}